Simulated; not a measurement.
{"formula": "YRhAl5", "space_group": "P4/mmm", "property": "plasma frequency and Fermi velocity", "method": {"name": "r²SCAN", "program": "The DFT code and BoltzTraP2 26.3.1", "known_error": "In our tests on 28 metals, its plasma frequencies missed the measured ones by 13% in the median and were mostly too high, most of all in the magnets Fe and FeSn, at 1.7 and 2.6 times the measured."}, "notes": ["BoltzTraP2 interpolated the bands from 165 irreducible k-points. The sums over the Fermi surface are at 300 K, without spin–orbit coupling. The plasma frequency is Drude's, unscreened. All electrons are taken to have one mean free path λ, which isn't calculated. Correlations that make electrons heavier are left out."], "structure": {"cell": {"a": 4.271, "c": 6.895}, "sites": [["Y", "1a", 0, 0, 0], ["Rh", "1b", 0, 0, 0.5], ["Al", "1c", 0.5, 0.5, 0], ["Al", "4i", 0, 0.5, 0.3057]], "relaxed_in": "r²SCAN", "starting_structure": "a calculated one, made by putting other elements into a structure from the Materials Project or the Crystallography Open Database and relaxing it with the learned potential PET-OMat"}, "values": {"plasma_frequency_eV": 4.93, "rms_fermi_velocity_1e5_m_per_s": 7.98, "resistivity_times_mean_free_path_1e-16_ohm_m2": 16.9, "lowest_plasma_frequency_eV": 3.77, "highest_plasma_frequency_eV": 5.41, "resistivity_times_mean_free_path_along_best_axis_1e-16_ohm_m2": 14.2, "resistivity_times_mean_free_path_along_worst_axis_1e-16_ohm_m2": 26.8}, "ground_state": {"method": "r²SCAN", "program": "dft", "energy_above_hull_meV_per_atom": 26, "magnetic_order": "none"}, "notes_on_the_results": {"notes": ["The plasma frequency is 5.41 eV in the ab plane and 3.77 along c, with a root mean square of 4.93. On their own k-mesh, these sums have 0.26 states per eV and atom at the Fermi level.", "The resistivity times λ is 14.2 × 10⁻¹⁶ Ω m² in the ab plane and 26.8 along c, with a harmonic mean of 16.9."]}, "run_times": {"this_property": ["r²SCAN single point with band energies, 2 runs (7 atoms, 384 k-points): 9 s (bands at 72 k-points) and 9 s (bands at 165 k-points) on 4 vCPUs (AMD EPYC).", "r²SCAN single point with band energies (7 atoms, 384 k-points, bands at 320 k-points): 7 s on 16 vCPUs (AMD EPYC).", "BoltzTraP2, band interpolation and Boltzmann transport, 2 runs (7 atoms, 4 bands): 7 s (165 irreducible k-points) and 9 s (72 irreducible k-points) on 4 vCPUs (AMD EPYC).", "Together these used 4.1 vCPU-minutes."]}}